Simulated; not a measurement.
{"formula": "Cs3FeSe3", "space_group": "Cmce", "property": "orbital make-up of the electronic states", "method": {"name": "r²SCAN+rVV10, with Löwdin's projections of the states", "program": "our DFT code", "known_error": "In our tests on 61 crystals, our DFT code and VASP agreed within 0.05 eV on a centre and 1 point on a share nine times in ten, but another choice of orbitals often changes a share by 10 to 60% of itself, and typically moves a centre by 0.1 eV, or by 0.3 for an early metal's d and 0.7 for a metal's p."}, "notes": ["Our DFT code projects the states on free atoms' orbitals, made orthogonal by Löwdin's method, and our own script averages over energy, so counts and shares are approximate.", "A shell's centre is the mean energy of the middle 80% of its filled states, over all its element's atoms, and its marks are the means around their 10% and 90% points. Its count includes its share of the bonds, so a formally empty shell has one too.", "Energies are from the valence-band top, and states are counted down to −12 eV, or −17 for Cs 5p and Se 4p. A shell may have gaps between its marks, so its centre is a mean and needn't be a level. Weight in a distant band can pull a mark far out, and the centre too.", "The shares of the highest filled and the lowest empty state are means over any states that are degenerate with them. Those within 0.3 eV can differ, since a flatter band nearby can outweigh that state.", "The rest of the states lies in shells that aren't named, such as most elements' outer s, or in no orbital, as between the atoms. Most metals' empty p shells aren't projected on, so their neighbours' counts and shares take in part of that weight.", "The empty d shell of Cs isn't projected on, so the other atoms' shares take in part of that weight.", "These states are calculated without spin–orbit coupling, which would split Cs 5p and Se 4p.", "The remaining notes are on the crystal's structure and ground state.", "Without a U, the gap in r²SCAN+rVV10 of a compound with moments on an open d shell can be several times too narrow.", "r²SCAN+rVV10 can choose the wrong magnetic order, or give one to a crystal that really has none."], "values": {"filled_shells": {"Cs 5p": {"electrons_per_atom": 6.0, "centre_eV": -8.48, "lower_mark_eV": -8.9, "upper_mark_eV": -8.2}, "Fe 3d": {"electrons_per_atom": 6.3, "centre_eV": -3.57, "lower_mark_eV": -4.4, "upper_mark_eV": -1.1}, "Se 4p": {"electrons_per_atom": 5.1, "centre_eV": -1.44, "lower_mark_eV": -3.5, "upper_mark_eV": -0.3}}, "shares_within_0.3_eV_of_the_valence_band_top_percent": {"Se 4p": 85, "Fe 3d": 10, "the rest": 6}, "shares_within_0.3_eV_of_the_conduction_band_bottom_percent": {"Fe 3d": 72, "Se 4p": 20, "the rest": 8}, "shares_of_the_highest_filled_state_percent": {"Se 4p": 87, "Fe 3d": 9, "the rest": 4}, "shares_of_the_lowest_empty_state_percent": {"Fe 3d": 74, "Se 4p": 18, "the rest": 8}}, "structure": {"cell": {"a": 19.933, "b": 7.446, "c": 13.877}, "sites": [["Cs", "8f", 0, 0.1212, 0.1942], ["Cs", "16g", 0.1765, 0.1405, 0.878], ["Fe", "8d", 0.4237, 0, 0], ["Se", "8f", 0, 0.2275, 0.444], ["Se", "16g", 0.1433, 0.1248, 0.6247]], "relaxed_in": "r²SCAN+rVV10", "starting_structure": "a calculated one from the Materials Project"}, "ground_state": {"method": "r²SCAN+rVV10", "program": "our DFT code", "energy_above_hull_meV_per_atom": 0, "magnetic_order": "antiferromagnetic"}, "notes_on_the_results": {"notes": ["The highest energy at which Cs 5p holds most of the states is −8.00 eV, and the next band begins 3.45 eV above that."]}, "run_times": {"this_property": ["Our DFT code, r²SCAN+rVV10 single point with density of states (56 atoms, 36 k-points, 96-point k-mesh for the density of states, spin-polarised): 22 min on 16 vCPUs (AMD EPYC)."]}}